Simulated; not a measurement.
{"formula": "Na3BiO(OH)4·2H2O", "space_group": "P-1", "property": "Seebeck coefficient against doping and temperature", "of": {"carriers": "electrons"}, "method": {"name": "Boltzmann equation at a constant relaxation time, on r²SCAN's bands with spin–orbit coupling and without rVV10", "program": "The DFT code and BoltzTraP2 26.3.1", "known_error": "In our only tests with gaps over 1 eV in r²SCAN, on three oxides and TiCoSb, whose gaps reach 2.2 eV, it fell short of all 14 measured coefficients, typically by a third. Our checks add no k-points between the lines that a note describes, so a value can occasionally be off by several times what they show, above all where many bands cross near an edge, as in a supercell."}, "notes": ["Each mass is that of one parabolic band with as many electrons and the same conductivity or Seebeck coefficient.", "The values without an axis are for grains of all orientations side by side. In so low a symmetry the axes are the conductivity's principal ones, which are found anew at each doping and temperature.", "While one sign of carrier conducts, the coefficient depends on how the relaxation time changes with energy, and not on its length. The second set of values has scattering in proportion to the density of states, which in doped crystals missed measurements by more, nearly always falling short, and sometimes had the wrong sign.", "The highest power factor is sought among the dopings of 10¹⁷ to 10²¹ per cm³ that give the coefficient the carriers' own sign, and leave the Fermi level within 0.5 eV of the gap.", "Doping only moves the Fermi level in the static crystal's bands, which is crude at 10²¹ per cm³. Phonon drag and polarons are left out, and whether the crystal can be so doped or so heated isn't calculated.", "The remaining notes are on the crystal's structure and ground state.", "Without spin–orbit coupling, a wide gap in r²SCAN+rVV10 of an oxide of Bi is typically within about 10% of the measured edge of absorption.", "With spin–orbit coupling a gap in r²SCAN+rVV10 is usually too narrow, so it needn't be nearer the real one than the gap without."], "structure": {"cell": {"a": 6.748, "b": 7.412, "c": 8.024, "alpha": 89.28, "beta": 92.54, "gamma": 64.21}, "sites": [["Na", "2i", 0.0502, 0.1243, 0.3705], ["Na", "2i", 0.2069, 0.3846, 0.633], ["Na", "2i", 0.3075, 0.6384, 0.3584], ["Bi", "2i", 0.4643, 0.8891, 0.6796], ["O", "2i", 0.0886, 0.1228, 0.6565], ["O", "2i", 0.1297, 0.1111, 0.084], ["O", "2i", 0.1808, 0.3794, 0.3502], ["O", "2i", 0.255, 0.701, 0.0655], ["O", "2i", 0.2569, 0.3805, 0.924], ["O", "2i", 0.3305, 0.6419, 0.6597], ["O", "2i", 0.431, 0.8774, 0.4218], ["H", "2i", 0.027, 0.8236, 0.9642], ["H", "2i", 0.0491, 0.1481, 0.7712], ["H", "2i", 0.1273, 0.4127, 0.2351], ["H", "2i", 0.1825, 0.9645, 0.0751], ["H", "2i", 0.2482, 0.496, 0.9931], ["H", "2i", 0.2218, 0.2873, 0.9894], ["H", "2i", 0.3224, 0.618, 0.7776], ["H", "2i", 0.404, 0.6838, 0.0514]], "relaxed_in": "r²SCAN+rVV10", "starting_structure": "a calculated one from the Materials Project"}, "values": {"net_doping_per_cm3": [1e+18, 1e+19, 1e+20, 1e+21], "seebeck_coefficient_microvolt_per_K": {"300 K": [-635, -436, -239, -57], "600 K": [-689, -490, -292, -92], "900 K": [-715, -517, -318, -114]}, "seebeck_coefficient_with_scattering_by_density_of_states_microvolt_per_K": {"300 K": [-611, -413, -216, -25], "600 K": [-666, -467, -269, -70], "900 K": [-699, -501, -302, -103]}, "seebeck_coefficient_by_axis_microvolt_per_K": {"best conducting": {"300 K": [-634, -435, -238, -54], "600 K": [-685, -486, -288, -88], "900 K": [-710, -512, -313, -109]}, "second": {"300 K": [-636, -437, -239, -49], "600 K": [-685, -486, -287, -80], "900 K": [-708, -510, -311, -103]}, "third": {"300 K": [-641, -444, -254, -113], "600 K": [-736, -537, -340, -148], "900 K": [-767, -569, -370, -171]}}, "conductivity_over_relaxation_time_1e18_per_ohm_m_s": {"300 K": [0.0098, 0.098, 0.95, 7.1], "600 K": [0.0069, 0.069, 0.68, 5.0], "900 K": [0.0049, 0.049, 0.48, 3.7]}, "conductivity_over_relaxation_time_by_axis_1e18_per_ohm_m_s": {"best conducting": {"300 K": [0.016, 0.16, 1.5, 11], "600 K": [0.011, 0.11, 1.1, 7.9], "900 K": [0.0076, 0.076, 0.74, 5.7]}, "second": {"300 K": [0.012, 0.12, 1.1, 8.2], "600 K": [0.0082, 0.082, 0.79, 5.7], "900 K": [0.0056, 0.056, 0.55, 4.1]}, "third": {"300 K": [0.0018, 0.018, 0.17, 1.7], "600 K": [0.0016, 0.016, 0.16, 1.6], "900 K": [0.0015, 0.015, 0.15, 1.4]}}, "fermi_level_above_the_conduction_band_bottom_eV": {"300 K": [-0.14, -0.08, -0.01, 0.09], "600 K": [-0.32, -0.21, -0.08, 0.07], "900 K": [-0.53, -0.35, -0.17, 0.03]}, "conductivity_mass_in_electron_masses": {"300 K": [2.9, 2.9, 3.0, 4.0], "600 K": [4.1, 4.1, 4.2, 5.6], "900 K": [5.7, 5.8, 5.9, 7.6]}, "seebeck_mass_in_electron_masses": {"300 K": [3.0, 3.0, 2.9, 1.9], "600 K": [2.3, 2.3, 2.2, 1.6], "900 K": [1.9, 1.9, 1.8, 1.4]}, "highest_power_factor_over_relaxation_time_1e10_W_per_m_K2_s": {"300 K": 6.1, "600 K": 7.4, "900 K": 6.8}, "doping_at_that_power_factor_per_cm3": {"300 K": 2e+20, "600 K": 3e+20, "900 K": 4e+20}, "seebeck_coefficient_at_that_power_factor_microvolt_per_K": {"300 K": -178, "600 K": -192, "900 K": -197}, "gap_of_these_bands_eV": 4.27}, "ground_state": {"method": "r²SCAN+rVV10", "program": "dft", "energy_above_hull_meV_per_atom": 0, "magnetic_order": "none"}, "notes_on_the_results": {"notes": ["The bands have a gap of 4.27 eV, against a gap of 4.62 eV without spin–orbit coupling.", "Within 0.3 eV of their bottom, the conduction bands have minima at the zone-boundary point k = (0, 0.5, 0.5) (one valley). Here k is in the reciprocal axes of the conventional cell. Valleys with a barrier of under 15 meV between them count as one. Where two bands cross, the interpolation can make the crossing look like a valley.", "The sums count the calculated bands' states within 1.2 eV of the band edges, with BoltzTraP2's limit on the Fermi function's argument (fd._FD_XMAX) set to 60. For the second set, our script finds the mean squared velocity at each energy in bins of 0.005 meV, on up to eight randomly shifted k-meshes.", "BoltzTraP2 interpolated the bands from 507 k-points that symmetry leaves distinct, and misses further points near the edges by about 1 meV. The crystal's lattice planes lie up to 8.0 Å apart, so each k-point near a band edge was put on a line of 16 across the zone, at right angles to those planes. As a check, the sums were repeated with lines of half as many, and with a Fourier series that is smoother from one line to the next, each time with other random shifts. That changes the given tables of Seebeck coefficients and conductivities by 1% or less, with a coefficient's size taken as at least 86 μV/K and at most 500."]}, "run_times": {"this_property": ["r²SCAN single point, 2 runs (38 atoms): 7 s (36 k-points) and 20 s (120 k-points) on 16 vCPUs (AMD EPYC).", "r²SCAN single point with band energies, 3 runs (38 atoms, 36 k-points): from 8 s (bands at 15 k-points) to 18 s (bands at 132 k-points) on 16 vCPUs (AMD EPYC), summing to 37 s.", "r²SCAN+SOC single point with band energies, 2 runs (38 atoms, 36 k-points): 33 s (bands at 61 k-points) and 59 s (bands at 155 k-points) on 16 vCPUs (AMD EPYC).", "r²SCAN+SOC single point with band energies, 2 runs (38 atoms, 36 k-points): 3.5 min (bands at 168 k-points) and 14 min (bands at 169 k-points) on 16 vCPUs (Intel Xeon).", "BoltzTraP2, band interpolation and Boltzmann transport, 3 runs (38 atoms, 15 bands): from 16 s (255 irreducible k-points) to 20 s (507 irreducible k-points) on 4 vCPUs (AMD EPYC), summing to 55 s.", "BoltzTraP2, band interpolation and search for valleys (38 atoms, 15 bands, 176 irreducible k-points): 2 s on 4 vCPUs (Intel Xeon).", "Together these used 5.3 vCPU-hours."]}}